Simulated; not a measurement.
{"formula": "Mg2Cd3Se5", "space_group": "I-4m2", "property": "surface energy and band edges", "of": {"face": "(1 1 10)", "termination": "Mg2Cd3Se5, with Mg2Cd3Se5 at 2.13 Å beneath it as cut"}, "method": {"name": "r²SCAN+rVV10 on a slab, with HSE06 for the band edges that are marked so", "program": "dft", "known_error": "In our tests on ten faces, ionisation energies were on average 0.4 eV off in HSE06 and 0.8 in r²SCAN, and up to 1.1 and 1.7 too low (MgO), and seven faces' affinities 0.3 and 0.4 eV off on average, and up to 0.9 and 1.2; the surface energy is untested."}, "notes": ["The cut breaks 4.7 Cd–Se (2.64 Å) and 3.1 Mg–Se (2.57 Å) bonds per nm², for the two new faces together.", "The slab is bare and stoichiometric. A learned potential (PET-OMat) chose its cut and starting positions, from which r²SCAN+rVV10 relaxed it, with its middle held. A reconstruction may have been missed.", "The remaining notes are on the crystal's structure and ground state.", "The gap in r²SCAN+rVV10 is typically 20 to 30% too narrow, by our tests."], "structure": {"cell": {"a": 4.272, "c": 30.034}, "sites": [["Mg", "4e", 0, 0, 0.4008], ["Cd", "2a", 0, 0, 0], ["Cd", "4e", 0, 0, 0.1984], ["Se", "2c", 0, 0.5, 0.25], ["Se", "4f", 0, 0.5, 0.0518], ["Se", "4f", 0, 0.5, 0.6466]], "relaxed_in": "r²SCAN+rVV10", "starting_structure": "a calculated one, made by putting other elements into a structure from the Materials Project or the Crystallography Open Database and relaxing it with the learned potential PET-OMat", "slab": {"atoms": 80, "thickness_A": 17.0, "surface_cell": {"a": 6.04, "b": 21.3, "gamma": 90.0}}}, "values": {"surface_energy_J_per_m2": 0.54, "ionisation_energy_eV": 6.19, "electron_affinity_eV": 4.41, "ionisation_energy_hse06_eV": 6.48, "electron_affinity_hse06_eV": 4.22, "gap_at_face_eV": 1.78, "tensile_surface_stress_averaged_over_directions_N_per_m": 0.2, "outer_atoms_move_out_from_slab_middle_A": {"Se": 0.17, "Cd": -0.49, "Mg": -0.46}}, "ground_state": {"method": "r²SCAN+rVV10", "program": "dft", "energy_above_hull_meV_per_atom": 12, "magnetic_order": "none"}, "run_times": {"this_property": ["The learned potential PET-OMat, first guess at the structure, which DFT may not use (10 atoms): 10 s on 4 vCPUs (AMD EPYC).", "The learned potential PET-OMat, screening and relaxations of candidate slabs, 4 runs (at most 128 atoms): from 25 s (1 face) to 4.8 min (14 faces) on 16 vCPUs (Intel Xeon), summing to 6.7 min.", "r²SCAN+rVV10 relaxation in a fixed cell, 8 runs (cell with vacuum): from 19 s (20 atoms, 9 k-points, 5 steps) to 3.3 min (80 atoms, 4 k-points, 5 steps) on 16 vCPUs (AMD EPYC), summing to 8.9 min.", "r²SCAN+rVV10 single point, 15 runs: from 19 s (20 atoms, 16 k-points, cell with vacuum) to 4.5 min (50 atoms, 52 k-points, cell with vacuum) on 16 vCPUs, summing to 21 min.", "r²SCAN+rVV10 single point, 7 runs: from 10 s (10 atoms, 48 k-points) to 42 s (20 atoms, 16 k-points, cell with vacuum) on 4 vCPUs, summing to 2.7 min.", "r²SCAN+rVV10 single point with band energies, 4 runs (cell with vacuum): from 48 s (40 atoms, 16 k-points, bands at 16 k-points) to 3.6 min (80 atoms, 5 k-points, bands at 15 k-points) on 16 vCPUs (AMD EPYC), summing to 8.2 min.", "r²SCAN+rVV10 single point with band energies, 2 runs (10 atoms, bands at 1 k-point): 13 s (25 k-points) and 17 s (49 k-points) on 4 vCPUs (AMD EPYC).", "HSE06 single point (10 atoms, 49 k-points): 24 s on 16 vCPUs (AMD EPYC).", "HSE06 single point (50 atoms, 2 k-points, cell with vacuum): 48 min on 32 vCPUs (AMD EPYC).", "HSE06 single point, 3 runs (cell with vacuum): from 3.6 min (20 atoms, 4 k-points) to 57 min (50 atoms, 3 k-points) on 16 vCPUs (AMD EPYC), summing to 65 min.", "Together these used 55 vCPU-hours.", "These runs were for 6 cuts of its faces together."]}}